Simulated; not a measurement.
{"formula": "SmAlO3", "space_group": "Pnma", "property": "relaxed structure and ground state", "method": {"name": "PBE0", "program": "our DFT code", "in_general": "The crystal is relaxed with density functional theory in our DFT code, a plane-wave PAW code, using PBE0, a hybrid functional with a quarter of exact exchange, with spin. DFT starts from a learned potential's guess (PET-MAD or PET-OMat) where that lies near the starting structure, and from the starting structure too where the guess goes far. A few collinear magnetic orders are tried wherever a moment survives, and the relaxation keeps the starting symmetry unless such an order lowers it. All this is at 0 K, for perfectly ordered crystals, without zero-point energy, spin–orbit coupling, a Hubbard U or long-range dispersion forces. Here r²SCAN relaxes each crystal first and searches its magnetic orders. PBE0 then relaxes it again on a coarser k-mesh, and its energy is corrected to the usual mesh by the change that r²SCAN shows between the two. In HSE06, where we tested it, that leaves an error of about 2 meV per atom in an insulator, and up to 20 in a metal. Where both functionals give a crystal no moments and a gap of over 0.15 eV, and r²SCAN shows that the coarser mesh displaces its structure, that is corrected in the same way.", "caveats": ["Holding 4f in the core can leave false steps in formation energy against La and Lu, which keep it in the valence. We haven't measured them in PBE0. A frozen 4f shell overstates the lanthanides' contraction. In our r²SCAN tests against measured cells, insulators' volumes were typically 2% too large with Pr or Nd and 1 to 2% too small with Dy to Tm, against 0.5% too large with Y, La or Lu.", "Our PAW files hold the 4f electrons of Sm in the core, as those of a trivalent ion, so its 4f moments and levels are left out unless a method treats that shell by name."]}, "notes": ["Sm is calculated as trivalent, with its 4f electrons held in the core, so their moment and levels are left out. Its PAW file is pslibrary's, regenerated by Quantum ESPRESSO 7.5's atomic code with an added f projector that was set by agreement with VASP.", "Holding 4f in the core can leave false steps in formation energy against La and Lu, which keep it in the valence. We haven't measured them in PBE0. A frozen 4f shell overstates the lanthanides' contraction. In our r²SCAN tests against measured cells, insulators' volumes were typically 2% too large with Pr or Nd and 1 to 2% too small with Dy to Tm, against 0.5% too large with Y, La or Lu."], "structure": {"cell": {"a": 5.298, "b": 7.461, "c": 5.272}, "sites": [["Sm", "4c", 0.0332, 0.25, 0.4922], ["Al", "4a", 0, 0, 0], ["O", "4c", 0.4881, 0.25, 0.5689], ["O", "8d", 0.2201, 0.5368, 0.7209]], "relaxed_in": "PBE0", "starting_structure": "a measured one from the Crystallography Open Database", "before_relaxation": {"space_group": "Pnma", "cell": {"a": 5.29, "b": 7.474, "c": 5.291}, "sites": [["Sm", "4c", 0.024, 0.25, 0.495], ["Al", "4a", 0, 0, 0], ["O", "4c", 0.4903, 0.25, 0.5644], ["O", "8d", 0.223, 0.5335, 0.7234]]}}, "values": {"volume_Å3_per_atom": 10.42, "density_g_per_cm3": 7.18, "band_gap_eV": 7.11, "least_direct_gap_eV": 7.11, "magnetic_order_without_4f_moments": "none"}, "measured": ["Measured at an unlisted temperature: a = 5.290 Å, b = 7.474 Å and c = 5.291 Å (Marezio et al., Journal of Solid State Chemistry 4, 11, 1972; COD 1524853). The relaxed volume is 0.4% smaller. In the measured cell, the relaxed fractional coordinates put every atom within 0.06 Å of its measured place."], "notes_on_the_results": {"notes": ["Relaxed SmAlO₃: space group Pnma, 20 atoms in the primitive cell, 10.42 Å³ per atom, 7.18 g/cm³", "Neighbours: Sm has 10 O at 2.33 to 2.97 Å [2 more O at 3.10 Å]. Al has 6 O (4 at 1.90 and 2 at 1.91 Å) [AlO₆ octahedron]. O1 has 2 Al at 1.90 Å (158° apart) and 4 Sm (2 at 2.33 to 2.44 and 2 at 2.92 to 2.97 Å). O2 has 2 Al at 1.90 and 1.91 Å (159° apart) and 3 Sm (1 at 2.36, 1 at 2.51 and 1 at 2.65 Å). The shortest Sm–Al distance is 3.10 Å, Sm–Sm 3.68 Å and Al–Al 3.73 Å.", "Formation energy: −3.458 eV per atom, from rhombohedral Sm (space group R-3m), fcc Al (space group Fm-3m) and O₂ molecules.", "Magnetism: no moments. Sm's 4f moment is left out, since its 4f electrons are held in the core.", "r²SCAN had relaxed the crystal to 10.44 Å³ per atom.", "Band gap (PBE0): 7.11 eV, direct, at Γ. On this structure r²SCAN's gap is 5.33 eV, and direct."]}, "run_times": {"this_calculation": ["The learned potential PET-OMat, first guess at the structure, which DFT may not use (20 atoms): 14 s on 4 vCPUs (AMD EPYC).", "Our DFT code, r²SCAN single point, 4 runs (20 atoms): from 3 s (3×3×3 k-mesh) to 19 s (54 k-points, spin-polarised) on 4 vCPUs (AMD EPYC), summing to 40 s.", "Our DFT code, r²SCAN relaxation (20 atoms, 54 k-points, 7 steps): 19 s on 16 vCPUs (AMD EPYC).", "Our DFT code, PBE0 relaxation (20 atoms, 3×3×3 k-mesh, 7 steps): 1.9 min on 16 vCPUs (AMD EPYC).", "Our DFT code, r²SCAN single point with band energies (20 atoms, 54 k-points, bands at 80 k-points): 10 s on 16 vCPUs (Intel Xeon).", "Our DFT code, r²SCAN single point with band energies (20 atoms, 54 k-points, bands at 23 k-points): 7 s on 4 vCPUs (AMD EPYC).", "Our DFT code, PBE0 single point with band energies (20 atoms, 24 k-points, bands at 2 k-points): 31 s on 16 vCPUs (AMD EPYC).", "Together these used 51 vCPU-minutes."]}}